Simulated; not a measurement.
{"conductor": "Cu (fcc)", "boundary": "Σ17 (410)[001] symmetric tilt boundary", "disorientation_deg": 28.1, "guest": "Ti", "series": ["The resistance that guests add to the Σ17 (410)[001] symmetric tilt boundary of Cu (fcc)", "The resistance that Ti adds to conductors' grain boundaries"], "method": "Landauer transmission at zero bias between two semi-infinite perfect crystals, from plane-wave PAW DFT in our DFT code, in r²SCAN, PBEsol and LAK (the meta-GGA of Lebeda, Aschebrock and Kümmel), all on one structure. The junction's potential comes from a slab of 111 atoms, with about 15 Å or more of each crystal, k-points that span 38 Å or more, a Gaussian smearing of 0.1 eV and no search for lower electronic states. Each crystal's potential comes from a bulk run of its own. The plane waves fade out smoothly around 450 eV in r²SCAN, 360 eV in PBEsol and 570 eV in LAK. The conductance per area, G, is averaged over the electrons' energies at 300 K, with the atoms at rest, and is summed over 929 inequivalent k-points in r²SCAN, which the program refined. With G₁ and G₂ the perfect crystals' ballistic conductances, the specific resistance is 1/G − (1/G₁ + 1/G₂)/2, a formula that takes the arriving electrons' directions to be randomised. 1 fΩ m² is 10⁻¹⁵ Ω m². Those sizes and methods are of the cell with 3.79 guests per nm². The clean boundary has the same cutoffs, in its own repeat.", "structure_found_by": "The clean boundary is flat, ordered and at 0 K. 1,750 trials on interatomic potentials, ranked by the learned potential PET-MAD, proposed its forms. r²SCAN relaxed the best in a periodic bicrystal, whose boundaries are about 12 Å apart, and this is the lowest that ended soundly, or the simplest that ties with it. It was then set between two perfect crystals at r²SCAN's lattice, which were held at the offset of that bicrystal's grains, and r²SCAN relaxed the 18 Å between them again, in a slab with about 7 Å or more of each. At 1.26 guests per nm², a learned potential proposed the guest's sites, r²SCAN relaxed 7 of them, and the lowest sound one was taken. Each denser cell starts from that site in a smaller repeat, with no new search, so it needn't be the lowest form at its coverage, and whether it would form wasn't calculated. Every cell was relaxed as a bicrystal with guests at one of its two boundaries, whose grains could part and slide, and then between perfect crystals as the clean one was. The guests are an ordered array, and not a random one. Their moments are all parallel, and a cell that lost them in its first relaxation goes on without spin. Each spin's own resistance is what it would have alone, so those two don't combine into the total.", "tests": "On 15 ordered grain boundaries in 11 conductors, 25 Å of each crystal in the slab changed the resistance by at most 0.5%. Relaxing a region about 10 Å thicker around each of those boundaries changed its resistance by at most 2%. As a second code, SIESTA with TBtrans repeated 200 of our smaller ordered boundaries in PBEsol, on the same structures and by the same formula. Of those, 95 had a guest, and 183 were drawn at random. It gave no result on 2 more. Our DFT code's whole resistance differed from SIESTA's by a median 1.3%, and by at most 20%. In seven null tests, in which the guest was the host's own atom in a shaken supercell, the resistance came within 1.5% of the clean boundary's, and our margin for a real change is twice that. Without the refined run, what the guests add in the main method moved by a median 0.2% of the clean boundary's resistance, and by at most 3%, in 51 cells of 19 cases. A null test at copper's coherent twin was then 3.6% off, so without that run the margin is 7% at a boundary that reflects under a tenth.", "lab_check": "We found no usable measurement of what a known amount of an impurity adds to a boundary's resistance. On elemental metals' clean boundaries this method missed its lab check, as in earlier studies, since real polycrystals resisted up to several times as much.", "the_dilute_site": {"about": "In r²SCAN, PBEsol and RPBE, on r²SCAN's structures, scaled to each method's lattice, at a fixed length and at 0 K. A negative energy favours the boundary over the guest's lowest site in the bulk. In 20 tests, twice the area moved such an energy by about 0.04 eV on average (3 to 6% of the mean size), and by 0.2 eV at most. The lab check above isn't of these energies.", "sort": "in place of Cu", "distance_from_the_boundary's_plane_A": 0.01, "segregation_energy_eV": {"r²SCAN": -0.84, "PBEsol": -0.81, "RPBE": -0.64}}, "by_coverage": [{"guests_per_nm2": 1.26, "guests'_spacing_along_their_rows_and_between_those_A": [9.1, 8.7], "doubts": ["What a magnetic guest adds has differed up to tenfold between our functionals, and the main one needn't be the best. Outside MoSi2, our only test of such guests is that leaving out the refined run moved six by about 1% of the clean boundary's resistance, or less.", "Some of these results are doubtful; see the notes after them."], "results": {"r²SCAN": {"specific_resistance_fOhm_m2": 0.282, "conductance_per_fOhm_m2": 0.8602, "perfect_crystal's_ballistic_conductance_per_fOhm_m2": 1.14, "percent_of_channels_reflected": 24.3, "specific_resistance_by_spin_fOhm_m2": {"up": 0.691, "down": 0.449}, "program's_estimate_of_the_k_sum's_error_in_the_conductance_percent": 0.6}, "PBEsol": {"specific_resistance_fOhm_m2": 0.293, "conductance_per_fOhm_m2": 0.8538, "perfect_crystal's_ballistic_conductance_per_fOhm_m2": 1.14, "percent_of_channels_reflected": 25.0, "specific_resistance_by_spin_fOhm_m2": {"up": 0.587, "down": 0.587}, "program's_estimate_of_the_k_sum's_error_in_the_conductance_percent": 0.7}, "LDA": {"specific_resistance_fOhm_m2": 0.294, "conductance_per_fOhm_m2": 0.8539, "perfect_crystal's_ballistic_conductance_per_fOhm_m2": 1.14, "percent_of_channels_reflected": 25.1, "specific_resistance_by_spin_fOhm_m2": {"up": 0.587, "down": 0.587}, "program's_estimate_of_the_k_sum's_error_in_the_conductance_percent": 0.7}}, "clean_boundary's_specific_resistance_fOhm_m2": {"r²SCAN": 0.129, "PBEsol": 0.128, "LDA": 0.125}, "added_resistance_fOhm_m2": {"r²SCAN": 0.153, "PBEsol": 0.165, "LDA": 0.168}, "added_as_percent_of_the_clean": {"r²SCAN": 118, "PBEsol": 129, "LDA": 135}, "in_r²SCAN": {"guest's_neighbours_within_1.25_times_its_shortest_bonds_A": {"Cu": [2.65, 2.65, 2.69, 2.69, 2.69, 2.69, 2.86, 2.86, 2.91, 2.91, 2.91, 2.91, 2.94, 2.94]}, "widening_over_the_clean_boundary_A": 0.02, "grains'_slide_from_the_start_A": 0.0, "largest_change_in_a_distance_under_3.5_A_from_the_start_A": 0.03, "guest's_Bader_charge_e": 1.44}, "guest's_moment_muB": {"r²SCAN": 0.65, "PBEsol": 0.0, "LDA": 0.0}, "notes_on_the_results": {"doubts": ["The methods' moments on the guest differ by over half."]}}, {"guests_per_nm2": 3.79, "guests'_spacing_along_their_rows_and_between_those_A": [3.6, 7.4], "doubts": ["Some of these results are doubtful; see the notes after them."], "results": {"r²SCAN": {"specific_resistance_fOhm_m2": 0.417, "conductance_per_fOhm_m2": 0.7706, "perfect_crystal's_ballistic_conductance_per_fOhm_m2": 1.14, "percent_of_channels_reflected": 32.2, "program's_estimate_of_the_k_sum's_error_in_the_conductance_percent": 0.6}, "PBEsol": {"specific_resistance_fOhm_m2": 0.421, "conductance_per_fOhm_m2": 0.7701, "perfect_crystal's_ballistic_conductance_per_fOhm_m2": 1.14, "percent_of_channels_reflected": 32.4, "program's_estimate_of_the_k_sum's_error_in_the_conductance_percent": 0.6}, "LAK": {"specific_resistance_fOhm_m2": 0.419, "conductance_per_fOhm_m2": 0.7678, "perfect_crystal's_ballistic_conductance_per_fOhm_m2": 1.13, "percent_of_channels_reflected": 32.2, "program's_estimate_of_the_k_sum's_error_in_the_conductance_percent": 0.6}}, "clean_boundary's_specific_resistance_fOhm_m2": {"r²SCAN": 0.129, "PBEsol": 0.128, "LAK": 0.133}, "added_resistance_fOhm_m2": {"r²SCAN": 0.288, "PBEsol": 0.293, "LAK": 0.286}, "added_as_percent_of_the_clean": {"r²SCAN": 223, "PBEsol": 229, "LAK": 215}, "agreement": "All 3 methods with a value have it raise the resistance, by 215% to 229%.", "in_r²SCAN": {"guest's_neighbours_within_1.25_times_its_shortest_bonds_A": {"Cu": [2.64, 2.64, 2.68, 2.68, 2.68, 2.68, 2.89, 2.89, 2.89, 2.89, 2.9, 2.9, 2.99, 2.99]}, "widening_over_the_clean_boundary_A": 0.06, "grains'_slide_from_the_start_A": 0.01, "largest_change_in_a_distance_under_3.5_A_from_the_start_A": 0.09, "guest's_Bader_charge_e": 1.47}, "notes_on_the_results": {"doubts": ["In r²SCAN and PBEsol and LAK this cell or the clean one lacks the second, refined self-consistent run, so their difference is less sure."]}}], "the_boundary": {"about": "In r²SCAN, for the clean boundary in the periodic bicrystal. A bond joins atoms within 3.05 Å. An atom is disturbed if its neighbours lie, as a root mean square, over a tenth of the shortest bond from their places in either grain.", "lattice_constants_A": [3.576, 3.576, 3.576], "energy_J_m2": 0.984, "excess_volume_A3_per_A2": 0.25, "repeat's_area_A2": 26.4, "the_boundary's_plane_is": "a mirror", "disturbed_atoms_per_nm2": 26.6, "net_bonds_missing_per_nm2": 11.4, "shortest_distances_A": {"bicrystal": {"Cu–Cu": 2.31}, "bulk": {"Cu–Cu": 2.53}}}, "structure_at_3.79_guests_per_nm2": {"guest's_place_among_the_atoms_between_counted_from_0": 21, "repeat_in_the_plane_A": [[3.5757, 0.0, 0.0], [-1.7878, 7.3714, 0.0]], "lower_crystal": {"fills_the_heights_below_A": 2.962, "vectors_A": [[-3.5757, 0.0, 0.0], [-1.7878, -7.3714, 0.0], [-1.7878, -1.7344, 0.4336]], "atoms_A": [["Cu", 0.003, 4.554, 5.78]]}, "atoms_between_A": [["Cu", 0.003, 0.217, 3.185], ["Cu", 0.003, 5.856, 3.614], ["Cu", 1.791, 4.126, 4.048], ["Cu", 0.003, 2.394, 4.475], ["Cu", 1.791, 0.654, 4.913], ["Cu", 1.791, 6.289, 5.36], ["Cu", 0.003, 4.558, 5.789], ["Cu", 1.791, 2.825, 6.209], ["Cu", 0.003, 1.099, 6.637], ["Cu", 0.003, 6.721, 7.083], ["Cu", 1.791, 4.966, 7.539], ["Cu", 0.003, 3.255, 7.958], ["Cu", 1.791, 1.557, 8.375], ["Cu", 1.791, 7.182, 8.767], ["Cu", 0.003, 5.372, 9.249], ["Cu", 1.791, 3.676, 9.824], ["Cu", 0.003, 2.043, 10.14], ["Cu", 1.791, 0.222, 10.454], ["Cu", 1.791, 5.857, 10.838], ["Cu", 1.791, 2.307, 12.019], ["Cu", 0.003, 0.567, 12.019], ["Ti", 0.003, 4.252, 12.018], ["Cu", 1.791, 5.857, 13.199], ["Cu", 1.791, 0.222, 13.583], ["Cu", 0.003, 2.043, 13.897], ["Cu", 1.791, 3.676, 14.213], ["Cu", 0.003, 5.372, 14.788], ["Cu", 1.791, 7.182, 15.27], ["Cu", 1.791, 1.558, 15.662], ["Cu", 0.003, 3.255, 16.079], ["Cu", 1.791, 4.966, 16.498], ["Cu", 0.003, 6.722, 16.954], ["Cu", 0.003, 1.1, 17.4], ["Cu", 1.791, 2.826, 17.828], ["Cu", 0.003, 4.559, 18.248], ["Cu", 1.791, 6.289, 18.677], ["Cu", 1.791, 0.655, 19.124], ["Cu", 0.003, 2.395, 19.562], ["Cu", 1.791, 4.127, 19.989], ["Cu", 0.003, 5.856, 20.423], ["Cu", 0.003, 0.218, 20.852]], "upper_crystal": {"fills_the_heights_above_A": 21.075, "vectors_A": [[3.5757, 0.0, 0.0], [1.7878, 7.3714, 0.0], [1.7878, 1.7344, 0.4336]], "atoms_A": [["Cu", 0.003, 4.554, 18.257]]}}, "run_times": ["r²SCAN relaxation between two leads, in our DFT code (73 atoms): 11 s on one H200.", "r²SCAN relaxation of a bicrystal and its third vector, in our DFT code, 3 runs (54 to 162 atoms): 42 to 1,000 s each on 32 vCPUs (AMD EPYC, Intel Xeon).", "r²SCAN relaxation between two leads, in our DFT code, in which at least one calculation stopped for want of memory: 671 s on 32 vCPUs (AMD EPYC).", "r²SCAN relaxation between two leads, in our DFT code (219 atoms): 70 s on one H100.", "r²SCAN transmission in our DFT code, 2 runs (111 to 333 atoms): 91 to 1,039 s each on one H100.", "PBEsol transmission in our DFT code, 2 runs (111 to 333 atoms): 68 to 753 s each on one H100.", "LDA transmission in our DFT code (333 atoms): 972 s on one H100.", "LDA transmission in our DFT code (111 atoms): 721 s on 32 vCPUs (AMD EPYC).", "r²SCAN relaxation of a bicrystal and its third vector, in our DFT code (54 atoms): 29 s on 16 vCPUs (Intel Xeon 6975P-C).", "r²SCAN relaxation between two leads, in our DFT code (73 atoms): 153 s on 32 vCPUs (AMD EPYC).", "r²SCAN transmission in our DFT code (111 atoms): 932 s on 32 vCPUs (AMD EPYC).", "PBEsol transmission in our DFT code (111 atoms): 1,395 s on 32 vCPUs (AMD EPYC).", "LAK transmission in our DFT code (111 atoms): 3,722 s on 32 vCPUs (Intel Xeon).", "LAK transmission in our DFT code (111 atoms): 75 s on one H100."]}